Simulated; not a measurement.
{"formula": "FeRhSbO6", "space_group": "P-31c", "property": "electric field gradients and quadrupole couplings", "method": {"name": "r²SCAN+U (U = 2.5 eV on Fe)", "program": "dft", "known_error": "In our tests on 74 crystals, none a known magnet or with a U, 83 quadrupole couplings lay typically 10% from the measured ones, but small ones can be far off, and in four salts with nearly degenerate d orbitals Fe's Mössbauer splittings were mostly 1.6 to 3 times too large."}, "notes": ["The gradients are for atoms at rest. Vzz is the tensor's principal value of largest size. A coupling is the size of eQVzz/h, for the isotope's tabulated quadrupole moment Q (Stone, IAEA, INDC(NDS)-0833, 2021).", "Spin–orbit coupling is left out, which can move the gradients at and beside Sb. In our tests it moved some heavy elements' by next to nothing, and Bi's in Bi₂Se₃ by over half.", "The remaining notes are on the crystal's structure and ground state.", "The magnetic orders were compared without spin–orbit coupling, which is strong on Rh, and can change which is lowest.", "r²SCAN+U can choose the wrong magnetic order, or give one to a crystal that really has none."], "caution": "Some of these results are doubtful; see the notes after them.", "structure": {"cell": {"a": 5.103, "c": 8.679}, "sites": [["Fe", "2b", 0, 0, 0], ["Rh", "2c", "1/3", "2/3", 0.25], ["Sb", "2d", "2/3", "1/3", 0.25], ["O", "12i", 0.0007, 0.3399, 0.1282]], "relaxed_in": "r²SCAN+U (U = 2.5 eV on Fe)", "starting_structure": "a calculated one from the Alexandria database"}, "values": {"sites": {"Fe": {"Vzz_1e21_V_per_m2": -1.1, "asymmetry": 0.0}, "Rh": {"Vzz_1e21_V_per_m2": 9.67, "asymmetry": 0.0}, "Sb": {"Vzz_1e21_V_per_m2": 5.19, "asymmetry": 0.0, "Vzz_axis": "along c", "isotope": "121Sb", "quadrupole_coupling_size_MHz": 68.1, "highest_NQR_line_MHz": 20.4}, "O": {"Vzz_1e21_V_per_m2": -10.5, "asymmetry": 0.01, "isotope": "17O", "quadrupole_coupling_size_MHz": 6.5, "highest_NQR_line_MHz": 1.95}}}, "ground_state": {"method": "r²SCAN+U", "program": "dft", "energy_above_hull_meV_per_atom": 120, "magnetic_order": "ferrimagnetic", "kind_of_order_is_decided_in_this_method": false}, "notes_on_the_results": {"notes": ["By Löwdin's projections, Sb's p orbital along the axis of Vzz holds 0.57 electrons, and the two across it 0.59 each on average. These counts move charge from anions to cations, so they compare only between sites with like neighbours, and to about 0.03 electron. In our tests an imbalance of under 0.2 electron followed the gradient poorly.", "At Fe, Rh and O, a coarser mesh of k-points may change the gradient by up to a quarter, or by 0.04 × 10²¹ V/m² where it is small.", "The gradients are those of the magnetic state, whose order, uneven filling of the orbitals or slight distortion can give a site a gradient or an asymmetry that the structure's symmetry forbids. Where it makes a site's atoms differ, the largest is given. Vzz runs from −1.10 to −0.40 at Fe and from −10.5 to −10.1 at O. An NQR line leaves out the hyperfine field of that order, which would split it.", "The remaining notes are on the crystal's structure and ground state.", "The magnetic order is undecided, since the lowest states are too close to rank with confidence.", "The Rh ions lie on a symmetry axis and, by a rough count from the net moment, may have their d level partly filled, and no run started from a Jahn–Teller distortion that alternates from ion to ion. So r²SCAN+U could have missed a gap that needs such a distortion, or an order of the orbitals or charges.", "The electrons with a U may settle in several states, and this is the lowest that a search found in this cell.", "The crystal comes out as a metal with its U, which suits insulators: a U favours moments, and an order of charges or orbitals that would open a gap can be missed."]}, "run_times": {"this_property": ["r²SCAN+U single point with electric field gradients, 2 runs (18 atoms, spin-polarised): 50 s (600 k-points) and 2.0 min (1,296 k-points) on 16 vCPUs (AMD EPYC).", "r²SCAN+U single point (18 atoms, 600 k-points, spin-polarised): 72 s on 16 vCPUs (AMD EPYC).", "Together these used 64 vCPU-minutes."]}}